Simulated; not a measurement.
{"formula": "DyNiSb", "space_group": "F-43m", "property": "relaxed structure and ground state", "method": {"name": "revPBE", "program": "our DFT code", "in_general": "The crystal is relaxed with density functional theory in our DFT code, a plane-wave PAW code, using revPBE, a GGA functional, with spin. DFT starts from a learned potential's guess (PET-MAD or PET-OMat) where that lies near the starting structure, and from the starting structure too where the guess goes far. A few collinear magnetic orders are tried wherever a moment survives, and the relaxation keeps the starting symmetry unless such an order lowers it. All this is at 0 K, for perfectly ordered crystals, without zero-point energy, spin–orbit coupling, a Hubbard U or long-range dispersion forces.", "caveats": ["Holding 4f in the core can leave false steps in formation energy against La and Lu, which keep it in the valence. We haven't measured them in revPBE. A frozen 4f shell overstates the lanthanides' contraction. In our r²SCAN tests against measured cells, insulators' volumes were typically 2% too large with Pr or Nd and 1 to 2% too small with Dy to Tm, against 0.5% too large with Y, La or Lu.", "Our PAW files hold the 4f electrons of Dy in the core, as those of a trivalent ion, so its 4f moments and levels are left out unless a method treats that shell by name."]}, "notes": ["Dy is calculated as trivalent, with its 4f electrons held in the core, so their moment and levels are left out. Its PAW file is pslibrary's, regenerated by Quantum ESPRESSO 7.5's atomic code with an added f projector that was set by agreement with VASP.", "Holding 4f in the core can leave false steps in formation energy against La and Lu, which keep it in the valence. We haven't measured them in revPBE. A frozen 4f shell overstates the lanthanides' contraction. In our r²SCAN tests against measured cells, insulators' volumes were typically 2% too large with Pr or Nd and 1 to 2% too small with Dy to Tm, against 0.5% too large with Y, La or Lu."], "structure": {"cell": {"a": 6.397}, "sites": [["Dy", "4a", 0, 0, 0], ["Ni", "4c", 0.25, 0.25, 0.25], ["Sb", "4b", 0.5, 0.5, 0.5]], "relaxed_in": "revPBE", "starting_structure": "a measured one from the Crystallography Open Database", "before_relaxation": {"space_group": "F-43m", "cell": {"a": 6.308}, "sites": [["Dy", "4a", 0, 0, 0], ["Ni", "4c", 0.25, 0.25, 0.25], ["Sb", "4b", 0.5, 0.5, 0.5]]}}, "values": {"volume_Å3_per_atom": 21.81, "density_g_per_cm3": 8.7, "formation_energy_eV_per_atom": -0.883, "band_gap_eV": 0.31, "least_direct_gap_eV": 1.14, "magnetic_order_without_4f_moments": "none"}, "measured": ["Measured at an unlisted temperature: a = 6.308 Å (Proc. Rare Earth Res. Conf., 11th 2, 642, 1974; COD 1524279). The relaxed volume is 4.3% larger."], "notes_on_the_results": {"notes": ["Relaxed DyNiSb: space group F-43m, 3 atoms in the primitive cell, 21.81 Å³ per atom, 8.70 g/cm³", "Neighbours: Dy has 4 Ni at 2.77 Å and 6 Sb at 3.20 Å. Ni has 4 Dy at 2.77 Å and 4 Sb at 2.77 Å. Sb has 4 Ni at 2.77 Å and 6 Dy at 3.20 Å.", "Formation energy: −0.883 eV per atom, from hcp Dy (space group P6_3/mmc), ferromagnetic fcc Ni (space group Fm-3m) and rhombohedral Sb (space group R-3m).", "Magnetism: no moments survive from a start with parallel spins. Dy's 4f moment is left out, since its 4f electrons are held in the core.", "Band gap (revPBE): 0.31 eV, indirect, from Γ to X. The least direct gap is 1.14 eV, at a point near k = (0.14, 0.05, 0.01). Here k is in the reciprocal axes of the conventional cell."]}, "run_times": {"this_calculation": ["Our DFT code, revPBE single point, 4 runs (3 atoms): from 1 s (6×6×6 k-mesh, spin-polarised, light settings) to 4 s (5×5×5 k-mesh, spin-polarised) on 4 vCPUs, summing to 9 s.", "Our DFT code, revPBE relaxation (3 atoms, 7×7×7 k-mesh, 5 steps): 4 s on 4 vCPUs (AMD EPYC).", "Our DFT code, revPBE single point with band energies, 3 runs (3 atoms, 7×7×7 k-mesh): from 1 s (bands at 12 k-points) to 2 s (bands at 15 k-points) on 4 vCPUs (AMD EPYC), summing to 5 s.", "Together these used 72 vCPU-seconds."]}}